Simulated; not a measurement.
{"formula": "TlMgAuSe2", "space_group": "P2/c", "property": "relaxed structure and formation energy", "method": {"name": "r²SCAN+rVV10", "program": "our DFT code"}, "notes": ["A learned potential took the relaxation's first steps, and DFT finished it. No distortion of lower symmetry was looked for, except any that an order of spins or orbitals brings, so the crystal may be unstable against one.", "The values with spin–orbit coupling rest on a further run, with no atom moved. All the others leave it out. In our tests on six compounds, our DFT code and VASP differed by 0.01 eV per atom on average in the coupling's effect on the formation energy.", "The hull is built from a list of measured and predicted phases of these elements, in the same method. Most of those were relaxed by a learned potential and then loosely by DFT, which in a few left the potential's cell as it was.", "In our tests the cohesive energies of 22 transition metals missed by 0.4 eV per atom on average, and a compound carries its elements' errors in proportion.", "Without spin–orbit coupling, which lowers free atoms of Tl, Pb, Bi and Po, the cohesive energy is too high.", "Our list of phases has no other structure of this formula, so none was compared.", "The gap in r²SCAN+rVV10 is typically 20 to 30% too narrow, by our tests.", "With spin–orbit coupling a gap in r²SCAN+rVV10 is usually too narrow, so it needn't be nearer the real one than the gap without."], "values": {"formation_energy_eV_per_atom": -0.692, "energy_above_hull_meV_per_atom": 71, "cohesive_energy_eV_per_atom": 3.37, "band_gap_eV": 1.49, "gap_is_direct": false, "least_direct_gap_eV": 1.75, "density_g_per_cm3": 7.32, "volume_Å3_per_atom": 26.47, "magnetic_order": "none", "formation_energy_with_spin_orbit_eV_per_atom": -0.652, "band_gap_with_spin_orbit_eV": 1.36, "least_direct_gap_with_spin_orbit_eV": 1.56, "dimensions_of_bonding": 3, "is_polar": false, "nearest_neighbours_Å": {"Au–Se": 2.43, "Mg–Se": 2.62, "Tl–Se": 3.32}, "neighbours": {"Tl": "6 Se (2 at 3.32, 2 at 3.34 and 2 at 3.45 Å) and 2 Au at 3.66 Å", "Mg": "4 Se at 2.62 Å [MgSe₄, with angles of 99, 100, 130 and 135°]", "Au": "2 Se at 2.43 Å (180° apart), 4 Mg (2 at 3.24 and 2 at 3.34 Å), 2 Au at 3.40 Å and 2 Tl at 3.66 Å", "Se": "1 Au at 2.43 Å, 2 Mg at 2.62 Å and 3 Tl (1 at 3.32, 1 at 3.34 and 1 at 3.45 Å)"}, "shortest_distances_of_other_pairs_Å": {"Mg–Mg": 3.41, "Tl–Tl": 3.94}, "lowest_mixture_of_other_formulas": [{"formula": "Tl2Au4Se3", "space_group": "Pmmn", "share_of_atoms": 0.45, "formation_energy_eV_per_atom": -0.245, "structure_is_by_analogy": true}, {"formula": "MgSe", "space_group": "Fm-3m", "share_of_atoms": 0.4, "formation_energy_eV_per_atom": -1.473, "structure_is_from": "the Materials Project"}, {"formula": "Tl2Se", "space_group": "P3", "share_of_atoms": 0.15, "formation_energy_eV_per_atom": -0.424, "structure_is_by_analogy": true}], "energy_above_that_mixture_meV_per_atom": 71}, "structure": {"cell": {"a": 7.209, "b": 5.628, "c": 6.808, "beta": 106.64}, "sites": [["Tl", "2e", 0, 0.3235, 0.25], ["Mg", "2f", 0.5, 0.9901, 0.25], ["Au", "2b", 0.5, 0.5, 0], ["Se", "4g", 0.2562, 0.1882, 0.9313]], "relaxed_in": "r²SCAN+rVV10", "before_relaxation": {"source": "a calculated one from the Alexandria database", "space_group": "P2/c", "cell": {"a": 7.315, "b": 5.579, "c": 7.109, "beta": 104.37}, "sites": [["Tl", "2e", 0, 0.3375, 0.25], ["Mg", "2f", 0.5, 0.9913, 0.25], ["Au", "2b", 0.5, 0.5, 0], ["Se", "4g", 0.2598, 0.1821, 0.9437]]}}, "notes_on_the_results": {"notes": ["Through its 6 Se, Tl shares edges with 6 Tl and 2 Mg, and corners with 8 Mg. Through its 4 Se, Mg shares edges with 2 Tl and 2 Mg, and corners with 8 Tl. That count leaves out Au.", "The formation energy is relative to hcp Tl, hcp Mg, fcc Au and trigonal Se.", "No moments survive from a start with parallel spins.", "The band gap is indirect, from a point near k = (0.14, 0.5, 0.22) to a point near k = (0.08, 0, 0). The least direct gap lies at a point near k = (0.08, 0, 0). Here k is in the reciprocal axes of the conventional cell."], "on_the_method": {"known_error": "On compounds with a large volume per atom in our tests, it missed measured formation enthalpies by 0.06 eV per atom and volumes by 1.7% on average. Its competing phases and elements may have used any of our builds. Put on one zero, their energies agreed within 0.13 meV per atom in nine of ten, but about one magnetic run in fifty ended in another state."}}, "run_times": {"relaxation_and_ground_state": ["The learned potential PET-MAD, first guess at the structure, which DFT may not use (10 atoms): 11 s on 4 vCPUs (AMD EPYC).", "Our DFT code, r²SCAN+rVV10 single point, 2 runs (10 atoms): 15 s (24 k-points) and 23 s (36 k-points, spin-polarised) on 4 vCPUs (Intel Xeon).", "Our DFT code, r²SCAN+rVV10 relaxation, 2 runs (10 atoms): 6 s (36 k-points, 8 steps) and 11 s (150 k-points, 2 steps) on 16 vCPUs.", "Our DFT code, r²SCAN+rVV10 single point with band energies (10 atoms, 36 k-points, bands at 100 k-points): 5 s on 16 vCPUs (AMD EPYC).", "Our DFT code, r²SCAN+rVV10 single point with band energies, 2 runs (10 atoms, 36 k-points): 21 s (bands at 15 k-points) and 25 s (bands at 20 k-points) on 4 vCPUs (Intel Xeon).", "Our DFT code, r²SCAN+rVV10+SOC single point with band energies, 2 runs (10 atoms, 24 k-points): 16 s (bands at 15 k-points) and 16 s (with a search for the band edges over many further k-points) on 16 vCPUs (Intel Xeon).", "Together these used 21 vCPU-minutes."]}}